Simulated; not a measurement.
{"formula": "Sc5Ni4Pt", "space_group": "P4/mmm", "property": "Bader charges", "method": {"name": "r²SCAN, with Bader's analysis of the density", "program": "our DFT code", "known_error": "In our tests on over 100 crystals, our DFT code's and VASP's mean charges of an element differed by 0.01 e in the median, and by about 0.3 e at most, in perchlorates, where our DFT code's match a calculation with all the electrons."}, "notes": ["Sites are numbered by element in the order of the structure's list, and are given only where an element's atoms differ by 0.05 e or more.", "A Bader charge is not an oxidation state: in a salt it's usually smaller, and in an alloy it also counts how the atoms share the space.", "Our own script averages the atoms' charges, and gives any maximum of the density on a bond between two like atoms of a non-metal or metalloid to those atoms.", "Electrons between the atoms, as in an electride, count as an atom's unless the density has a maximum there.", "The values leave out spin–orbit coupling."], "values": {"mean_charges_e": {"Sc": 1.52, "Ni": -1.48, "Pt": -1.71}, "charges_of_unlike_sites_e": {"Sc1": 1.48, "Sc2": 1.49, "Sc3": 1.57}, "mean_basin_volumes_Å3": {"Sc": 10.7, "Ni": 20.5, "Pt": 24.8}}, "structure": {"cell": {"a": 3.175, "c": 15.905}, "sites": [["Sc", "1a", 0, 0, 0], ["Sc", "2g", 0, 0, 0.1965], ["Sc", "2g", 0, 0, 0.3932], ["Ni", "2h", 0.5, 0.5, 0.0978], ["Ni", "2h", 0.5, 0.5, 0.2952], ["Pt", "1d", 0.5, 0.5, 0.5]], "relaxed_in": "r²SCAN", "starting_structure": "a calculated one from the Alexandria database"}, "ground_state": {"method": "r²SCAN", "program": "our DFT code", "energy_above_hull_meV_per_atom": 15, "magnetic_order": "none"}, "run_times": {"this_property": ["Our DFT code, r²SCAN single point with Bader charges (10 atoms, 576 k-points): 30 s on 4 vCPUs (AMD EPYC)."]}}